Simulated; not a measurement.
{"formula": "LuZn3GaO6", "space_group": "R3m", "property": "relaxed structure and formation energy", "method": {"name": "r²SCAN", "program": "dft", "known_error": "On oxides and halides in our tests, it missed measured formation enthalpies by 0.07 eV per atom and volumes by 1% on average. Its competing phases and elements may have used any of our builds. Put on one zero, their energies agreed within 0.13 meV per atom in nine of ten, but about one magnetic run in fifty ended in another state."}, "notes": ["A learned potential took the relaxation's first steps, and DFT finished it. No distortion of lower symmetry was looked for, except any that an order of spins or orbitals brings, so the crystal may be unstable against one.", "The hull is built from a list of measured and predicted phases of these elements, in the same method. Most of those were relaxed by a learned potential and then loosely by DFT, which in a few left the potential's cell as it was.", "A label such as Zn1 counts that element's sites, in the structure's order.", "Our list of phases has no other structure of this formula, so none was compared.", "The gap of an oxide of Zn, Cd, In or tetravalent Sn in r²SCAN is often half the real one."], "values": {"formation_energy_eV_per_atom": -2.228, "energy_above_hull_meV_per_atom": 33, "cohesive_energy_eV_per_atom": 4.83, "band_gap_eV": 2.01, "gap_is_direct": true, "least_direct_gap_eV": 2.01, "density_g_per_cm3": 6.78, "volume_Å3_per_atom": 11.95, "magnetic_order": "none", "dimensions_of_bonding": 3, "is_polar": true, "nearest_neighbours_Å": {"Ga–O": 1.92, "Zn–O": 1.95, "Lu–O": 2.21}, "neighbours": {"Lu": "6 O (3 at 2.21 and 3 at 2.22 Å) [LuO₆ octahedron, angles 82 to 98°]", "Zn1 and Zn2": "5 O (4 at 1.95 to 2.01 and 1 at 2.52 to 2.54 Å) [distorted ZnO₅ trigonal bipyramid]", "Zn3": "4 O (1 at 1.96 and 3 at 2.01 Å) [ZnO₄ tetrahedron]", "Ga": "5 O (3 at 1.92, 1 at 1.95 and 1 at 1.96 Å) [GaO₅ trigonal bipyramid]", "O1": "4 Zn (1 at 1.97 and 3 at 2.01 Å)", "O2": "3 Ga at 1.92 Å and 2 Zn at 2.52 and 2.54 Å", "O3 and O4": "1 Zn at 1.95 to 1.96 Å and 3 Lu at 2.21 to 2.22 Å", "O5 and O6": "1 Ga at 1.95 to 1.96 Å and 3 Zn at 2.00 to 2.01 Å"}, "shortest_distances_of_other_pairs_Å": {"Zn–Ga": 3.18, "Zn–Zn": 3.19, "Lu–Lu": 3.33, "Ga–Ga": 3.33, "Lu–Zn": 3.6}, "lowest_mixture_of_other_formulas": [{"formula": "ZnO", "space_group": "P6_3mc", "share_of_atoms": 0.455, "formation_energy_eV_per_atom": -1.636, "structure_is_from": "the Materials Project"}, {"formula": "ZnGa2O4", "space_group": "Fd-3m", "share_of_atoms": 0.318, "formation_energy_eV_per_atom": -2.012, "structure_is_from": "the Materials Project"}, {"formula": "Lu2O3", "space_group": "Ia-3", "share_of_atoms": 0.227, "formation_energy_eV_per_atom": -3.86, "structure_is_from": "the Materials Project"}], "energy_above_that_mixture_meV_per_atom": 33}, "structure": {"cell": {"a": 3.328, "c": 41.114}, "sites": [["Lu", "3a", 0, 0, 0], ["Zn", "3a", 0, 0, 0.136], ["Zn", "3a", 0, 0, 0.2591], ["Zn", "3a", 0, 0, 0.7408], ["Ga", "3a", 0, 0, 0.8642], ["O", "3a", 0, 0, 0.0881], ["O", "3a", 0, 0, 0.1973], ["O", "3a", 0, 0, 0.3065], ["O", "3a", 0, 0, 0.6932], ["O", "3a", 0, 0, 0.8165], ["O", "3a", 0, 0, 0.9115]], "relaxed_in": "r²SCAN", "before_relaxation": {"source": "a calculated one, made by putting other elements into a structure from the Materials Project or the Crystallography Open Database and relaxing it with the learned potential PET-OMat", "space_group": "R3m", "cell": {"a": 3.366, "c": 41.647}, "sites": [["Lu", "3a", 0, 0, 0], ["Zn", "3a", 0, 0, 0.1358], ["Zn", "3a", 0, 0, 0.26], ["Zn", "3a", 0, 0, 0.7399], ["Ga", "3a", 0, 0, 0.8645], ["O", "3a", 0, 0, 0.0877], ["O", "3a", 0, 0, 0.1976], ["O", "3a", 0, 0, 0.3074], ["O", "3a", 0, 0, 0.6922], ["O", "3a", 0, 0, 0.8166], ["O", "3a", 0, 0, 0.9121]]}}, "notes_on_the_results": {"notes": ["Through its 6 O, Lu shares edges with 6 Lu, and corners with 6 Zn. Through its 5 O, Zn1 shares edges with 3 Ga, and corners with 10 Zn (Zn–O–Zn 107 to 180°). Through its 5 O, Zn2 shares edges with 3 Ga, and corners with 3 Lu and 7 Zn (Zn–O–Zn 112 to 180°). Through its 4 O, Zn3 shares corners with 3 Lu and 9 Zn (Zn–O–Zn 107 to 112°). Through its 5 O, Ga shares edges with 6 Zn, and corners with 6 Ga (Ga–O–Ga 120°).", "The formation energy is relative to hcp Lu (ferromagnetic in r²SCAN, unlike the real metal; the moments lower that metal by about 25 meV per Lu atom), hcp Zn, α-Ga and O₂ molecules.", "No moments survive from a start with parallel spins.", "The band gap is direct, at Γ. The valence bands are as high at the zone-boundary point k = (0, 0, 1.5), to within 0.01 eV. Here k is in the reciprocal axes of the conventional cell."]}, "run_times": {"relaxation_and_ground_state": ["r²SCAN single point, 2 runs (11 atoms): 23 s (100 k-points, spin-polarised) and 24 s (361 k-points) on 4 vCPUs (Intel Xeon Platinum 8259CL).", "r²SCAN relaxation (11 atoms, 100 k-points, 4 steps): 12 s on 4 vCPUs (Intel Xeon 6975P-C).", "r²SCAN single point with band energies, 2 runs (11 atoms, 100 k-points): 10 s (bands at 7 k-points) and 20 s (bands at 55 k-points) on 4 vCPUs (Intel Xeon).", "Together these used 5.9 vCPU-minutes."]}}